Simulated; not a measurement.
{"formula": "Mg5Au6In", "space_group": "Immm", "property": "orbital make-up of the electronic states", "method": {"name": "r²SCAN, with Löwdin's projections of the states", "program": "our DFT code", "known_error": "In our tests on 61 crystals, our DFT code and VASP agreed within 0.05 eV on a centre and 1 point on a share nine times in ten, but another choice of orbitals often changes a share by 10 to 60% of itself, and typically moves a centre by 0.1 eV, or by 0.3 for an early metal's d and 0.7 for a metal's p."}, "notes": ["Our DFT code projects the states on free atoms' orbitals, made orthogonal by Löwdin's method, and our own script averages over energy, so counts and shares are approximate.", "A shell's centre is the mean energy of the middle 80% of its filled states, over all its element's atoms, and its marks are the means around their 10% and 90% points. Its count includes its share of the bonds, so a formally empty shell has one too.", "Energies are from the Fermi level, and states are counted down to −12 eV, or −17 for In 5s and In 5p. A shell may have gaps between its marks, so its centre is a mean and needn't be a level. Weight in a distant band can pull a mark far out, and the centre too.", "Densities of states are of both spins, and are converged to about 5%, except beside narrow peaks and in dips. Those at the Fermi level are averaged over about 0.1 eV, so beside a steep edge they take in its tail.", "These states are calculated without spin–orbit coupling, which would split Au 5d and In 5p."], "caution": "Some of these results are doubtful; see the notes after them.", "values": {"filled_shells": {"Au 5d": {"electrons_per_atom": 9.8, "centre_eV": -5.1, "lower_mark_eV": -6.2, "upper_mark_eV": -3.9}, "In 5s": {"electrons_per_atom": 1.5, "centre_eV": -6.13, "lower_mark_eV": -9.1, "upper_mark_eV": -1.3}, "In 5p": {"electrons_per_atom": 3.0, "centre_eV": -3.74, "lower_mark_eV": -7.2, "upper_mark_eV": -0.6}}, "states_at_the_fermi_level_per_eV_per_atom": 0.25, "mean_states_per_eV_per_atom_in_ranges_from_the_fermi_level": {"−1.5 to 0 eV": 0.27, "−0.3 to 0 eV": 0.26, "0 to 0.3 eV": 0.27, "0 to 1.5 eV": 0.26}, "shares_at_the_fermi_level_percent": {"In 5p": 14, "Au 5d": 9, "In 5s": 3, "the rest": 74}, "states_at_the_fermi_level_per_eV_per_atom_of_its_element": {"Au 5d": 0.047, "In 5s": 0.081, "In 5p": 0.42}}, "structure": {"cell": {"a": 4.625, "b": 6.688, "c": 13.869}, "sites": [["Mg", "2a", 0, 0, 0], ["Mg", "4i", 0, 0, 0.3359], ["Mg", "4j", 0.5, 0, 0.1683], ["Au", "4h", 0, 0.2654, 0.5], ["Au", "8l", 0, 0.242, 0.1714], ["In", "2d", 0.5, 0, 0.5]], "relaxed_in": "r²SCAN", "starting_structure": "a calculated one from the Alexandria database"}, "ground_state": {"method": "r²SCAN", "program": "our DFT code", "energy_above_hull_meV_per_atom": 6, "magnetic_order": "none"}, "notes_on_the_results": {"notes": ["Within 1.5 eV of the Fermi level the density of states, per eV and atom and averaged over about 0.1 eV, is highest (0.29) at the upper end of that range. Within 1.5 eV of the Fermi level it is lowest (0.24) at +0.70 eV.", "The rest of the states lies in shells that aren't named, such as most elements' outer s, or in no orbital, as between the atoms. At the Fermi level it is so large that the named shells are a poor description. Most metals' empty p shells aren't projected on, so their neighbours' counts and shares take in part of that weight."]}, "run_times": {"this_property": ["Our DFT code, r²SCAN single point with density of states (12 atoms, 8×8×8 k-mesh, 15×15×15 k-mesh for the density of states): 53 s on 16 vCPUs (AMD EPYC)."]}}